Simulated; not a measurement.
{"formula": "Na3In(PO4)2", "space_group": "P2_1/c", "property": "refractive index and optical absorption", "method": {"name": "r²SCAN by independent particles, moved to HSE06's gap, without excitons, local fields, phonons or spin–orbit coupling", "program": "dft", "known_error": "In our tests on 54 crystals with direct gaps over 1.2 eV, it missed the refractive index measured below the gap by 3% on average, while Abbe numbers were about a quarter too high, and absorption near the edge was often only half the measured."}, "notes": ["The remaining notes are on the crystal's structure and ground state.", "The gap in r²SCAN is typically 20 to 30% too narrow, by our tests."], "structure": {"cell": {"a": 5.135, "b": 18.251, "c": 8.596, "beta": 124.58}, "sites": [["Na", "4e", 0.0526, 0.0494, 0.2938], ["Na", "4e", 0.3077, 0.6261, 0.0175], ["Na", "4e", 0.3979, 0.1929, 0.6983], ["In", "4e", 0.2035, 0.1278, 0.9869], ["P", "4e", 0.0836, 0.7137, 0.2815], ["P", "4e", 0.4864, 0.5364, 0.7159], ["O", "4e", 0.0189, 0.6715, 0.1119], ["O", "4e", 0.0815, 0.7018, 0.7519], ["O", "4e", 0.1767, 0.1944, 0.1851], ["O", "4e", 0.1803, 0.567, 0.5396], ["O", "4e", 0.2239, 0.0641, 0.7823], ["O", "4e", 0.4162, 0.6971, 0.4613], ["O", "4e", 0.4802, 0.0618, 0.6064], ["O", "4e", 0.4922, 0.049, 0.2122]], "relaxed_in": "r²SCAN", "starting_structure": "a measured one from the Crystallography Open Database"}, "values": {"refractive_index_at_long_wavelengths": 1.61, "electronic_permittivity": 2.6, "refractive_index_at_589_nm": 1.63, "refractive_index_at_589_nm_by_polarisation": {"at 54° from a": 1.62, "along b": 1.63, "at 20° from c": 1.63}, "birefringence_at_long_wavelengths": 0.01, "birefringence_at_589_nm": 0.011, "abbe_number": 67, "onset_of_direct_absorption_at_1_per_μm_eV": 6.38, "onset_above_band_gap_eV": 0.88, "onset_of_direct_absorption_at_10_per_μm_eV": 7.1, "direct_absorption_at_589_nm_per_μm": 0, "efficiency_of_an_ideal_solar_cell_0.5_μm_thick_by_direct_absorption_percent": 0.0}, "ground_state": {"method": "r²SCAN", "program": "dft", "energy_above_hull_meV_per_atom": 0, "magnetic_order": "none"}, "notes_on_the_results": {"notes": ["Every transition is moved up by 1.14 eV, which makes the least direct gap 5.64 eV, as in HSE06. The band gap in HSE06 is 5.50 eV, and without phonons nothing is absorbed between the two.", "The transition across r²SCAN's least direct gap, at Γ, is forbidden or nearly so: its Kane energy 2|p|²/m is under 0.01 eV. The first transition at that point whose mean Kane energy is 1 eV or more lies 1.41 eV higher.", "Direct absorption that is under 1 per μm, but can still matter in a thick piece, begins at the least direct gap of 5.64 eV.", "Some polarisation reaches 1 per μm at 6.22 eV, and at 6.53 eV all of them do, a spread of 0.32 eV. The first polarisation lies along b and the last at 61° from a, 90° apart.", "Up to 13 eV, the mean ε₂, smoothed by 0.1 eV, has peaks of 1.2 at 7.7 eV, 1.0 at 9.3 eV and 3.5 at 11.5 eV.", "The onsets share the error of HSE06's gap. In our tests on crystals other than halides to which it gave 4 to 6 eV, HSE06 missed 14 measured band gaps by 0.4 eV on average, nearly always too narrow, and 28 edges of absorption by as much, either way."]}, "run_times": {"this_property": ["HSE06 single point with band energies (56 atoms, 12 k-points, bands at 6 k-points): 54 s on 32 vCPUs (Intel Xeon).", "r²SCAN single point with independent-particle optics (56 atoms, 24 k-points, 12-point k-mesh for the optics, 346 bands, k·p interpolation between the k-points): 70 s on 16 vCPUs (Intel Xeon).", "r²SCAN single point with independent-particle optics (56 atoms, 24 k-points, 1 k-point for the optics, 90 empty bands): 41 s on 16 vCPUs (Intel Xeon).", "Together these used 58 vCPU-minutes."]}}